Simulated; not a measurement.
{"formula": "Hf6CoCu", "space_group": "I4/mmm", "property": "relaxed structure and formation energy", "method": {"name": "r²SCAN", "program": "dft", "known_error": "On magnetic metals in our tests, it missed measured formation enthalpies by 0.08 eV per atom and volumes by 2% on average. Its competing phases and elements may have used any of our builds. Put on one zero, their energies agreed within 0.13 meV per atom in nine of ten, but about one magnetic run in fifty ended in another state."}, "notes": ["A learned potential took the relaxation's first steps, and DFT finished it. No distortion of lower symmetry was looked for, except any that an order of spins or orbitals brings, so the crystal may be unstable against one.", "The values with spin–orbit coupling rest on a further run, with no atom moved and the spins started along c. All the others leave it out.", "The hull is built from a list of measured and predicted phases of these elements, in the same method. Most of those were relaxed by a learned potential and then loosely by DFT, which in a few left the potential's cell as it was.", "In our tests the cohesive energies of 22 transition metals missed by 0.4 eV per atom on average, and a compound carries its elements' errors in proportion.", "The states at the Fermi level are averaged over about 0.1 eV.", "A label such as Hf1 counts that element's sites, in the structure's order.", "The formation energy is relative to hcp Hf, ferromagnetic fcc Co (lower in r²SCAN than its usual form) and fcc Cu.", "Our list of phases has no other structure of this formula, so none was compared.", "r²SCAN puts the magnetic metals Cr, Fe and Co too low in energy beside many of their compounds, so one that has been made can seem unstable, most of all where that element is among its competing phases. In our tests, the formation energies of CoSb, Co₂P, Zr₂Co, HfCo₂, FeGe, FeSi and Cr₃Si lay about 0.1 to 0.2 eV per atom above measured ones, but those of Pt's alloys with Cr or Fe (CrPt₃, FePt, FePt₃ and Fe₃Pt) lay about as far below.", "r²SCAN can give a metal moments that are too large, or that the real one lacks, and can choose the wrong order."], "values": {"formation_energy_eV_per_atom": -0.11, "energy_above_hull_meV_per_atom": 51, "cohesive_energy_eV_per_atom": 5.96, "band_gap_eV": 0.0, "states_at_fermi_level_per_eV_per_atom": 0.64, "unenhanced_sommerfeld_coefficient_mJ_per_K2_per_mol_of_atoms": 1.52, "density_g_per_cm3": 12.89, "volume_Å3_per_atom": 19.22, "magnetic_order": "antiferromagnetic", "kind_of_order_is_decided_in_this_method": true, "net_moment_μB_per_formula_unit": 0.0, "formation_energy_with_spin_orbit_eV_per_atom": -0.115, "band_gap_with_spin_orbit_eV": 0.0, "states_at_fermi_level_with_spin_orbit_per_eV_per_atom": 0.67, "dimensions_of_bonding": 3, "is_polar": false, "nearest_neighbours_Å": {"Hf–Co": 2.79, "Hf–Cu": 2.79, "Hf–Hf": 3.12}, "neighbours": {"Hf1": "12 Hf (4 at 3.12, 4 at 3.13 and 4 at 3.17 Å) [cuboctahedron]", "Hf2": "2 Co at 2.79 Å, 2 Cu at 2.79 Å and 9 Hf at 3.12 to 3.32 Å", "Co": "8 Hf at 2.79 Å and 4 Cu at 3.17 Å", "Cu": "8 Hf at 2.79 Å and 4 Co at 3.17 Å"}, "lowest_mixture_of_other_formulas": [{"formula": "Hf2Cu", "space_group": "I4/mmm", "share_of_atoms": 0.375, "formation_energy_eV_per_atom": -0.153, "structure_is_from": "the Materials Project"}, {"formula": "Hf", "share_of_atoms": 0.375}, {"formula": "HfCo", "space_group": "Pm-3m", "share_of_atoms": 0.25, "formation_energy_eV_per_atom": -0.412, "structure_is_from": "the Materials Project"}], "energy_above_that_mixture_meV_per_atom": 51}, "structure": {"cell": {"a": 4.476, "c": 15.344}, "sites": [["Hf", "4e", 0, 0, 0.2498], ["Hf", "8g", 0, 0.5, 0.1081], ["Co", "2a", 0, 0, 0], ["Cu", "2b", 0, 0, 0.5]], "relaxed_in": "r²SCAN", "before_relaxation": {"source": "a calculated one from the Alexandria database", "space_group": "I4/mmm", "cell": {"a": 4.494, "c": 15.225}, "sites": [["Hf", "4e", 0, 0, 0.2503], ["Hf", "8g", 0, 0.5, 0.1078], ["Co", "2a", 0, 0, 0], ["Cu", "2b", 0, 0, 0.5]]}}, "run_times": {"relaxation_and_ground_state": ["The learned potential PET-OMat, first guess at the structure, which DFT may not use (8 atoms): 12 s on 4 vCPUs (AMD EPYC).", "r²SCAN single point, 8 runs: from 10 s (8 atoms, 243 k-points, light settings) to 96 s (8 atoms, 576 k-points, spin-polarised) on 4 vCPUs (Intel Xeon), summing to 4.8 min.", "r²SCAN single point, 5 runs (spin-polarised): from 23 s (16 atoms, 128 k-points, light settings) to 3.3 min (32 atoms, 128 k-points, light settings) on 16 vCPUs (Intel Xeon), summing to 5.9 min.", "r²SCAN relaxation (8 atoms, 243 k-points, spin-polarised, 5 steps): 33 s on 16 vCPUs (Intel Xeon).", "r²SCAN single point with band energies (16 atoms, 288 k-points, bands at 102 k-points, spin-polarised): 1.7 min on 16 vCPUs (Intel Xeon).", "r²SCAN single point with density of states (16 atoms, 98 k-points, 784-point k-mesh for the density of states, spin-polarised): 51 s on 16 vCPUs (Intel Xeon).", "r²SCAN+SOC single point with density of states (16 atoms, 98 k-points, 784-point k-mesh for the density of states): 4.6 min on 16 vCPUs (Intel Xeon).", "Together these used 4.0 vCPU-hours."]}}